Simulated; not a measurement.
{"formula": "Ba3Ag2In3", "space_group": "Cmcm", "property": "Bader charges", "method": {"name": "r²SCAN, with Bader's analysis of the density", "program": "our DFT code", "known_error": "In our tests on over 100 crystals, our DFT code's and VASP's mean charges of an element differed by 0.01 e in the median, and by about 0.3 e at most, in perchlorates, where our DFT code's match a calculation with all the electrons."}, "notes": ["Sites are numbered by element in the order of the structure's list, and are given only where an element's atoms differ by 0.05 e or more.", "A Bader charge is not an oxidation state: in a salt it's usually smaller, and in an alloy it also counts how the atoms share the space.", "Our own script averages the atoms' charges, and gives any maximum of the density on a bond between two like atoms of a non-metal or metalloid to those atoms.", "Electrons between the atoms, as in an electride, count as an atom's unless the density has a maximum there."], "structure": {"cell": {"a": 5.187, "b": 11.561, "c": 17.458}, "sites": [["Ba", "4c", 0, 0.1109, 0.25], ["Ba", "8f", 0, 0.4092, 0.1075], ["Ag", "8f", 0, 0.2933, 0.598], ["In", "4c", 0, 0.8085, 0.25], ["In", "8f", 0, 0.1243, 0.0373]], "relaxed_in": "r²SCAN", "starting_structure": "a calculated one from the Alexandria database"}, "values": {"mean_charges_e": {"Ba": 1.14, "Ag": -0.78, "In": -0.62}, "charges_of_unlike_sites_e": {"Ba1": 1.1, "Ba2": 1.16, "In1": -0.99, "In2": -0.43}, "mean_basin_volumes_Å3": {"Ba": 31.2, "Ag": 29.9, "In": 36.1}}, "ground_state": {"method": "r²SCAN", "program": "our DFT code", "energy_above_hull_meV_per_atom": 72, "magnetic_order": "none"}, "run_times": {"this_property": ["Our DFT code, r²SCAN single point with Bader charges (16 atoms, 225 k-points): 22 s on 16 vCPUs (AMD EPYC)."]}}